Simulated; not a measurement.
{"formula": "C5H5AgClN3O3", "space_group": "P2_12_12", "property": "point defect", "of": {"defect": "C vacancy", "site": ["C", "4c", 0.085, 0.6528, 0.009]}, "method": {"name": "r²SCAN+rVV10 supercell at one k-point, searched from several starting structures in PBEsol, corrected for its size, and set against HSE06's band edges", "program": "VASP 6.6.1, with our DFT code for the band edges and the permittivity, and pydefect 0.10.1 for the correction"}, "notes": ["Only the nearest neighbours are listed, so longer bonds may be left out.", "The remaining notes are on the crystal's structure and ground state.", "r²SCAN+rVV10 puts Cu's and Ag's filled d levels too high, so such a compound's gap is typically 0.6 to 1.1 eV too narrow, and can close."], "caution": "Some of these results are doubtful; see the notes after them.", "structure": {"cell": {"a": 7.677, "b": 13.062, "c": 8.171}, "sites": [["Ag", "4c", 0.1007, 0.2337, 0.2965], ["C", "4c", 0.085, 0.6528, 0.009], ["C", "4c", 0.1618, 0.5817, 0.2548], ["C", "4c", 0.1869, 0.5847, 0.9178], ["C", "4c", 0.2238, 0.0101, 0.9927], ["C", "4c", 0.2357, 0.0094, 0.8235], ["O", "4c", 0.1268, 0.3969, 0.5315], ["O", "4c", 0.1245, 0.9058, 0.3423], ["O", "4c", 0.1791, 0.7773, 0.5021], ["N", "4c", 0.0718, 0.6521, 0.1702], ["N", "4c", 0.2061, 0.5954, 0.7494], ["N", "4c", 0.2272, 0.86, 0.4376], ["H", "4c", 0.0949, 0.6162, 0.6902], ["H", "4c", 0.1461, 0.5834, 0.3861], ["H", "4c", 0.1465, 0.9537, 0.0575], ["H", "4c", 0.1678, 0.9517, 0.7526], ["H", "4c", 0.2599, 0.5314, 0.698], ["Cl", "4c", 0.0298, 0.2536, 0.9042]], "relaxed_in": "r²SCAN+rVV10", "starting_structure": "a measured one from the Crystallography Open Database"}, "values": {"stable_charges": null, "transition_levels": null, "formation_energy_with_fermi_level_at_valence_band_top_eV": null, "formation_energy_with_fermi_level_in_mid_gap_eV": null}, "ground_state": {"method": "r²SCAN+rVV10", "program": "our DFT code", "energy_above_hull_meV_per_atom": 459, "magnetic_order": "none"}, "notes_on_the_results": {"notes": ["Charges from +2 to −4 were calculated, in a supercell of 144 atoms whose images lie 11.2 Å apart. There, at one mean-value k-point, away from Γ, VASP relaxed 28 defect structures with PBEsol, and then, with r²SCAN+rVV10, the best at each charge that the defect held. A relaxation stops, often at its first step in the second functional, once it is predicted to gain under 4 meV more in the first or 8 meV in the second, and that gain is counted. One that runs out of steps may have up to 50 meV left. The size correction (after Kumagai and Oba) uses a static permittivity taken as 4.1 to 4.6 by axis. In our DFT code's perturbation theory with r²SCAN a polar vibration is too near zero in frequency to fix the permittivity, and that vibration is taken as real and very soft. Of two sites it is on the one that is lowest at a charge of −2, by 1.31 eV in PBEsol. Its other charges were started only there, and on another site its levels may differ. Of the five sites that C has, only three were calculated.", "The band edges are HSE06's, by our DFT code, 3.7 eV apart. Aligned by the mean electrostatic potential, HSE06's valence-band top lies 0.61 eV below r²SCAN+rVV10's, and its conduction-band bottom 0.43 eV above r²SCAN+rVV10's, whose gap is 2.68 eV with the supercell's settings. Unless it is said below, a deep level stays put while those edges move, so its depth changes by that edge's shift.", "The defect's levels aren't settled, since at a charge of −1 a run didn't finish or didn't settle, and at a charge of −2 and −4 the whole cell rearranged. Started from the same rearrangement, the perfect supercell gains nothing that matters in PBEsol, so the rearrangement is the defect's own, and reaches too far for this cell.", "The study goes on without counting those runs of the defect, so none of the numbers below is settled. That leaves no calculated state at a charge of −1 and −4, though one there may be stable. It may lie far lower, so any formation energy below may be far too high, and any charge beyond those that were calculated is a guess. As the Fermi level rises through the gap, the defect's charge goes from 0 to −2. (0/−2) isn't settled: at a charge of −1, a state that holds its hole may be missing. Whatever that state's energy, the charges 0 and −2 cross 2.30 eV above the valence-band top and 1.42 eV below the conduction-band bottom. The charge of 0 may not be stable at all, since the state at a charge of −1 may lie lower.", "At a charge of −2, one Ag atom nearby moves 2.0 Å towards the site, and then has 1 N at 2.12 Å, 1 O at 2.47 Å and 1 Cl at 2.49 Å, and one C and one N have formed a bond of 1.36 Å. At a charge of 0, one Ag atom nearby moves 1.5 Å towards the site, and then has 2 N at 2.24 to 2.35 Å, 1 O at 2.49 Å and 1 Cl at 2.69 Å, and one C and one N have formed a bond of 1.40 Å.", "Formation energy, not settled: 0.91 eV with the Fermi level in mid-gap (0.91 eV at the valence-band top and −1.93 eV at the conduction-band bottom), with a chemical potential, counted from the element at 0 K, of 0.00 eV for C, in equilibrium with elemental C, solid CO₂ from the Materials Project and solid C₃H₃O₃N₃ from the Materials Project. By these energies the crystal can't form from Cl₂, H₂, N₂ and O₂ at 1000 K and 1 bar (−1.20 eV for Cl, −0.71 eV for H, −1.03 eV for N and −1.10 eV for O), so, of the growths that its competing phases allow, the one that needs the least of those gases is taken, whether or not it is the best. Where the energy is below zero, the defect would form until it had moved the Fermi level. These energies put the crystal 459 meV per atom above its competing phases of other formulas, so it is taken as level with them, which narrows the chemical potentials' range or fixes them.", "At a charge of +2, 0, −1, −2 and −4 at least one starting structure didn't settle, or rearranged the whole cell, and is left out. It didn't settle on every site, so a lower one may have been missed. At the higher charges, the vacancy's holes can bond the anions around it in many ways. So further starting structures brought those anions together, or moved one towards the empty site. The most promising new structures, if any, were also relaxed in r²SCAN+rVV10, and count where it finds them clearly lower. A still lower one isn't ruled out.", "These further numbers aren't settled. Another state at a charge of −2 isn't counted, since the whole cell rearranged. If it is counted, then by r²SCAN+rVV10's own states, at 0 and −2, (0/−2) lies 1.46 eV below the conduction-band bottom. With a calculated band mass of 20 free-electron masses, a hydrogen-like model would bind the hole at a charge of −1 by roughly 58 eV, though it doesn't hold for so tight an orbit.", "The remaining notes are on the crystal's structure and ground state.", "Its volume ends 5% smaller than in the measured structure from which it began. The calculation leaves out thermal and zero-point expansion."], "on_the_method": {"known_error": "This sort of defect wasn't checked systematically, but donors' levels deeper than 0.1 eV were 0.4 eV from measured ones on average, and anion vacancies' 0.6 eV; formation energies were 0.5 eV off for Schottky and Frenkel pairs, nearly all in halides, and a like calculation of neutral oxygen vacancies was 0.8 eV off."}}, "run_times": {"this_property": ["Our DFT code, r²SCAN single point, 2 runs (72 atoms): 15 s (18 k-points) and 33 s (75 k-points) on 16 vCPUs (AMD EPYC).", "Our DFT code, r²SCAN single point with band energies, 4 runs (72 atoms): from 19 s (18 k-points, bands at 7 k-points) to 28 s (18 k-points, bands at 20 k-points) on 16 vCPUs (AMD EPYC), summing to 1.7 min.", "Our DFT code, HSE06 single point with band energies (72 atoms, 8 k-points, bands at 3 k-points): 4.2 min on 32 vCPUs (AMD EPYC).", "Our DFT code, r²SCAN DFPT Γ-point phonons, permittivity and Born charges with their ground state (72 atoms, 18 k-points, further k-points of its own for the field's response): 9.2 min on 16 vCPUs (AMD EPYC).", "pydefect, finite-size charge corrections, 19 runs: 2 to 4 s each on 4 vCPUs, summing to 52 s.", "Its runs, timed or not, include those on the perfect crystal, and any on an element, but not those behind its hull of competing phases."]}}